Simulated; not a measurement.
{"material": "amorphous Al₃₉Zn₃₅In₂₆ oxide", "family": "amorphous oxide semiconductors", "design": {"base": "In", "second": "Al", "second_percent": 39, "third": "Zn", "third_percent": 35, "fourth": null, "fourth_percent": 0}, "nominal_atomic_percent": {"Al": 16.77, "In": 11.18, "O": 56.99, "Zn": 15.05}, "method": "The learned potential PET-MAD-S 1.6 cooled 6 melts of about 100 atoms (starting temperature 3100 to 3500 K) at 67 to 77 K/ps, with its pressure corrected to DFT's, to 45% of their starting temperature, and then to 300 K in a few ps. r²SCAN+rVV10 then relaxed each glass's atoms and volume at 0 K. Springs kept the hot anions from pairing. So fast a quench leaves more disorder than a real glass has, and the composition may really crystallise or unmix. VASP then calculated the cells in r²SCAN+rVV10 at one k-point, without spin. A learned potential proposes how the ions follow a strain or a field, and directions in which it slides are pinned. That can leave one cell's modulus a fifth too high. The moduli are Voigt's averages, an upper bound. Neighbours are counted within 1.32 times the cation's usual distance to its three nearest anions, and their means are over the cations. The mean bond length averages each kind of bond's median. The formation energy is from the elements' crystals and molecules, with no correction. The electrons' responses are plain r²SCAN's. The spectrum is of independent electrons on a finer mesh, with the empty bands raised by HSE06's shift. Tauc's line is fitted where α is 30,000 to 200,000 per cm, and no gap is given where it ends well below the cells' lowest transitions. The index is at 633 nm, from ε∞ in a finite field, with that spectrum's dispersion.", "check_against_measurements": {"summary": "Against measurements on dense films and bulk glasses of oxides and oxynitrides, this method's mean error, and its root-mean-square error in a change, were: density 1% low and 5% (45 cases); Young's modulus 18% low and 21% (29 cases); index 1% high and 3% (34 cases); dielectric constant κ 3% low and 37% (76 cases); Tauc gap 13% low and 23% (31 cases, and 1 with no value). Over amorphous materials of all sorts, they were 1% high and 2% for 50 bond lengths, and 1% high and 13% for 53 coordination numbers. No formation energy or thermal conductivity was compared.", "properties": {"density": {"bar": "met", "least_change_taken_as_resolved": "12%"}, "Young's modulus": {"bar": "missed, with an error in a change of 21% (23% among films), against a bar of 11% and 64% for predicting no change", "least_change_taken_as_resolved": "26%"}, "refractive index": {"bar": "missed, with an error in a change of 4.1% among films, against a bar of 3.5% and 19% for predicting no change", "least_change_taken_as_resolved": "7%"}, "dielectric constant κ": {"bar": "missed, with an error in a change of 37% (45% among films), against a bar of 15% and 90% for predicting no change", "least_change_taken_as_resolved": "57%"}, "mean bond length": {"bar": "missed, with an error in a change of 2.7% among films, against a bar of 2% and 22% for predicting no change", "least_change_taken_as_resolved": "4%"}, "mean coordination number": {"bar": "missed, with an error in a change of 13% (15% among films), against a bar of 10% and 69% for predicting no change", "least_change_taken_as_resolved": "17%"}}}, "density_g_per_cm3": {"mean": 5.098, "standard_error": 0.066, "cells": 6}, "youngs_modulus_gpa": {"mean": 117.837, "standard_error": 4.682, "cells": 6}, "refractive_index": {"mean": 1.907, "standard_error": 0.01, "cells": 4}, "static_dielectric_constant": {"mean": 12.105, "standard_error": 0.118, "cells": 4}, "mean_coordination": {"mean": 4.663, "standard_error": 0.07, "cells": 6}, "mean_bond_length_angstrom": {"mean": 1.97, "standard_error": 0.007, "cells": 6}, "formation_energy_ev_per_atom": {"mean": -2.315, "standard_error": 0.008, "cells": 6}, "neighbours": {"Al": {"O": {"number": 4.386, "median_distance_angstrom": 1.787}}, "In": {"O": {"number": 5.552, "median_distance_angstrom": 2.155}}, "O": {"Al": {"number": 1.295, "median_distance_angstrom": 1.787}, "In": {"number": 1.088, "median_distance_angstrom": 2.155}, "Zn": {"number": 1.135, "median_distance_angstrom": 2.001}}, "Zn": {"O": {"number": 4.311, "median_distance_angstrom": 2.001}}}, "notes_on_the_results": {"remarks": ["HSE06's highest filled and lowest empty levels at Γ, which may be a defect's, lie 3.09, 3.33, 3.08, 3.13 eV apart in the cells. It puts the six levels on each side of the gap 1.20 eV further apart, on average, than r²SCAN does.", "No Tauc gap is given, since the fitted line ends below the cells' lowest transitions.", "The cells' own indices are 1.911, 1.901, 1.884, 1.930, and those cells' mean density is 5.124 g/cm³."]}, "run_times": ["melt and quench on the learned potential PET-MAD-S 1.6, 6 runs (100 atoms): 3,925 to 9,068 s each on 4 vCPUs (AMD EPYC, Intel Xeon).", "r²SCAN+rVV10 relaxation in VASP, 6 runs (100 atoms): 503 to 1,659 s each on 16 vCPUs (AMD EPYC, Intel Xeon).", "r²SCAN response to a field in VASP, 4 runs (100 atoms): 1,239 to 2,179 s each on 16 vCPUs (AMD EPYC, Intel Xeon).", "r²SCAN+rVV10 force constants in VASP, 4 runs (100 atoms): 1,021 to 1,356 s each on 16 vCPUs (Intel Xeon).", "r²SCAN+rVV10 elastic constants in VASP, 6 runs (100 atoms): 1,748 to 3,411 s each on 16 vCPUs (AMD EPYC, Intel Xeon).", "HSE06 levels in VASP, 4 runs (100 atoms): 156 to 264 s each on 16 vCPUs (AMD EPYC, Intel Xeon).", "r²SCAN optical spectrum in VASP, 4 runs (100 atoms): 1,050 to 2,049 s each on 16 vCPUs (AMD EPYC, Intel Xeon)."]}